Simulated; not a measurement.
{"material": "amorphous SiO₂/largely crystalline HfO₂ with an oxide layer of 75% Ga and 25% Nb", "family": "dipole layers between amorphous silica and largely crystalline hafnia", "design": {"dopant": "Nb", "codopant": "Ga", "share": 75}, "added_cations_1e14_per_cm2": {"Ga": 5.44, "Nb": 1.81}, "method": "Learned potentials made this structure. NEP89 quenched the two films, and PET-MAD relaxed them, and then, with every mass set to 25 u, melted the middle of the stack at 5000 K, held it at 3200 K for 4.5 ps, cooled it to 1400 K in 9 ps and then to 100 K, and relaxed it. r²SCAN at 500 eV (PAW, Γ point, dipole correction) then relaxed it for up to 12 steps, towards 0.12 eV/Å. Atoms tagged 0 stayed where the potentials put them, and those tagged 2 moved as one body. The undoped stacks' and crystalline oxides' values were calculated beforehand in the DFT code, with the same PAW files. A threshold shift is the vacuum step of a blank, which is the same stack with a layer of HfO₂, less this stack's.", "check_against_measurements": "This method missed its check: for six elements, differences between mean shifts were 0.32 V off, where 0.25 was allowed and predicting no change gives 0.44. That supports a large change's direction, and not its size. The other quantities are unchecked. No measured shift was compared for Ga. No measured shift was compared for Nb.", "limits": "There is no silicon channel, gate metal or fixed charge, and the layer was put at the interface by hand. The potentials have no explicit long-range electrostatics. PET-MAD's energies favour large dipoles more than r²SCAN's do, so it probably exaggerates differences between layers. The slab's free faces can set its gap. The melt's height is fixed by an assumed volume for each oxide, which the added thickness mostly repeats.", "note": "This is one small glass. Its step scatters from glass to glass by 0.6 to 1.2 V, depending on the layer, so only the mean of many is a prediction. A state's shares are as the DFT code divides it among the atoms, and another division would give other shares.", "zero_of_the_shifts": "The blank only adds HfO₂ to HfO₂, which should shift nothing, yet its vacuum step lies 0.26 ± 0.05 V from that of the stack with no layer, for an unknown cause. So the zero of these shifts is unsure by about that much, and those from the blank were mostly more negative than the measured ones.", "threshold_shift_of_all_cells_V": {"mean": 0.107, "standard_error": 0.062, "cells": 126, "mean_from_the_stack_with_no_layer": 0.369}, "r2SCAN": {"vacuum_step_hafnia_less_silica_eV": -1.946, "slab_gap_eV": 3.505, "highest_filled_state_shares": {"O": 0.94, "Si": 0.0, "Hf": 0.05, "Ga": 0.01, "Nb": 0.0}, "lowest_empty_state_shares": {"O": 0.32, "Si": 0.0, "Hf": 0.06, "Ga": 0.04, "Nb": 0.58}, "threshold_shift_V": 0.353, "largest_force_left_eV_per_angstrom": 0.112, "dopants": {"Ga": {"effective_coordination_number": 4.07, "oxygen_bond_angstrom": 1.884, "share_of_its_oxygens_on_Si": 0.14, "share_of_its_oxygens_on_Hf": 0.77}, "Nb": {"effective_coordination_number": 4.14, "oxygen_bond_angstrom": 1.888, "share_of_its_oxygens_on_Si": 0.0, "share_of_its_oxygens_on_Hf": 0.78}}, "Si_O_Si_bridges": 46, "oxygens_on_one_Si": 5, "O_O_bonds": 0}, "structure_from_the_learned_potentials": {"cell_angstrom": [10.5, 10.5, 29.0], "elements": "O O O Si O O Si O O Si Si Si O O Si Si O Si O Si O Si Si Si O O Si O Si O O O Si Si O O Si O O Si O O Si O O O O O O O O O O Si O Si Si O O Si O O O O O O O O Si O O O O O O O Hf Hf Hf Hf Hf Hf O Hf O Hf O O O O Hf O Hf O O O Hf O O Hf O O O O O O Hf Hf O O O O Hf Hf O O O O O O O O O O Hf O O O O O Hf Hf Hf Hf O Hf O Hf O O O O O Hf O O O Ga O O O O O Ga Nb O O Ga Ga O Ga Ga O O Nb O", "tags": "1001000010000011101111011111001000101000010000101111001100011000011101012112222121111112122211222211221111112121212121112122212122112222121212211111111111111111111111", "positions_angstrom": [[1.176, 9.684, 13.28], [1.394, 6.51, 7.506], [8.62, 4.161, 5.248], [0.323, 6.518, 11.132], [8.257, 10.079, 8.788], [5.277, 7.773, 5.72], [3.845, 8.242, 6.288], [9.301, 0.424, 6.686], [5.349, 8.333, 10.145], [4.896, 7.31, 8.998], [1.675, 0.043, 8.874], [8.517, 4.153, 8.376], [9.757, 8.275, 7.42], [2.667, 0.768, 7.837], [8.335, 10.074, 10.5], [7.056, 2.384, 11.089], [5.961, 2.902, 12.207], [6.628, 7.547, 6.574], [4.068, 6.1, 9.659], [3.473, 0.909, 11.09], [4.131, 1.943, 10.036], [7.271, 9.107, 13.192], [4.367, 3.67, 6.291], [4.805, 8.626, 11.635], [9.869, 10.088, 11.142], [9.732, 5.459, 11.711], [8.342, 4.814, 11.248], [0.143, 7.742, 12.133], [2.022, 5.938, 6.123], [6.277, 7.185, 8.141], [7.664, 8.967, 11.515], [3.202, 4.806, 6.156], [3.911, 0.792, 6.826], [8.727, 9.536, 7.337], [6.476, 2.782, 9.614], [3.847, 7.892, 7.892], [10.331, 9.268, 12.52], [3.892, 2.138, 5.868], [4.679, 3.568, 7.88], [0.535, 7.675, 8.226], [0.061, 2.708, 6.417], [8.403, 3.207, 11.456], [7.195, 4.681, 5.918], [7.486, 8.92, 6.506], [1.434, 8.998, 8.47], [0.747, 5.16, 5.406], [9.016, 9.273, 13.6], [3.81, 9.864, 6.045], [0.024, 7.047, 9.631], [7.456, 0.855, 10.959], [5.783, 8.405, 12.896], [10.372, 3.718, 15.67], [7.202, 4.192, 7.456], [10.064, 4.243, 6.068], [6.948, 5.323, 11.933], [3.39, 6.076, 11.147], [5.148, 2.332, 8.809], [7.341, 6.294, 5.857], [0.371, 0.977, 8.672], [5.631, 4.502, 12.507], [2.237, 0.143, 10.362], [2.702, 7.331, 5.534], [9.688, 4.899, 7.519], [8.979, 2.593, 8.493], [5.714, 4.137, 5.44], [1.795, 5.818, 11.156], [4.207, 4.868, 11.825], [8.248, 5.052, 9.66], [9.943, 1.676, 7.541], [4.443, 10.196, 11.599], [5.21, 1.019, 7.822], [2.998, 1.557, 12.474], [9.968, 0.907, 23.752], [5.114, 1.378, 18.843], [9.868, 9.746, 19.96], [1.218, 3.3, 21.736], [2.971, 4.717, 22.217], [1.218, 2.055, 23.324], [8.224, 7.299, 23.327], [8.303, 10.03, 15.632], [6.47, 4.718, 22.216], [8.372, 3.07, 19.719], [7.907, 1.424, 18.756], [8.176, 8.314, 19.568], [10.25, 9.502, 16.059], [9.817, 0.512, 18.377], [9.982, 7.222, 20.041], [8.23, 8.549, 21.744], [7.068, 0.223, 13.794], [1.22, 5.828, 21.937], [9.971, 9.963, 22.23], [1.222, 8.549, 21.744], [9.988, 5.836, 18.628], [0.804, 7.298, 17.922], [9.974, 8.596, 23.706], [2.97, 8.598, 23.7], [8.22, 2.052, 23.322], [2.968, 3.35, 23.692], [0.852, 6.691, 15.436], [4.536, 3.256, 19.559], [9.969, 3.348, 23.697], [4.719, 0.579, 21.933], [3.096, 1.298, 16.728], [6.23, 10.408, 16.427], [6.287, 7.081, 19.519], [8.663, 4.194, 18.064], [5.092, 8.589, 16.099], [3.332, 0.278, 18.472], [4.721, 5.832, 21.929], [4.86, 4.326, 17.882], [6.467, 3.349, 23.688], [0.666, 1.957, 17.686], [2.968, 9.966, 22.226], [6.586, 5.604, 18.031], [2.974, 6.155, 23.745], [6.524, 4.177, 19.899], [8.222, 0.576, 21.938], [3.017, 8.421, 16.108], [5.538, 6.745, 16.732], [10.107, 1.942, 19.86], [2.969, 0.909, 23.748], [8.262, 9.568, 17.832], [1.217, 0.577, 21.939], [4.717, 3.305, 21.733], [6.469, 9.966, 22.225], [6.645, 9.69, 20.034], [6.471, 6.155, 23.744], [2.933, 4.382, 20.122], [8.225, 3.3, 21.736], [8.222, 5.828, 21.933], [1.239, 3.244, 19.536], [5.002, 4.14, 15.745], [4.718, 2.055, 23.318], [4.723, 7.302, 23.323], [9.97, 6.153, 23.749], [9.971, 4.715, 22.221], [10.006, 4.481, 20.151], [1.221, 7.3, 23.328], [1.048, 4.652, 17.979], [6.472, 8.597, 23.697], [2.882, 9.834, 20.178], [4.721, 8.554, 21.741], [6.467, 0.909, 23.746], [1.395, 8.358, 19.673], [5.399, 4.944, 14.028], [3.044, 7.313, 19.653], [5.142, 2.377, 15.16], [6.497, 0.189, 18.399], [1.346, 1.341, 14.681], [7.047, 8.525, 14.914], [8.305, 6.782, 18.063], [2.671, 4.024, 15.758], [3.596, 7.543, 11.848], [4.711, 8.047, 19.79], [1.181, 8.303, 16.354], [4.746, 9.206, 18.131], [1.427, 9.766, 18.082], [1.112, 5.033, 16.082], [5.547, 0.738, 14.693], [4.122, 10.106, 14.564], [8.648, 3.304, 16.321], [2.559, 0.28, 13.695], [7.006, 4.263, 16.267], [2.803, 2.005, 19.421], [1.698, 2.317, 16.113], [8.724, 1.436, 16.237]]}, "structure_after_r2SCAN": {"cell_angstrom": [10.5, 10.5, 29.0], "elements": "O O O Si O O Si O O Si Si Si O O Si Si O Si O Si O Si Si Si O O Si O Si O O O Si Si O O Si O O Si O O Si O O O O O O O O O O Si O Si Si O O Si O O O O O O O O Si O O O O O O O Hf Hf Hf Hf Hf Hf O Hf O Hf O O O O Hf O Hf O O O Hf O O Hf O O O O O O Hf Hf O O O O Hf Hf O O O O O O O O O O Hf O O O O O Hf Hf Hf Hf O Hf O Hf O O O O O Hf O O O Ga O O O O O Ga Nb O O Ga Ga O Ga Ga O O Nb O", "tags": "1001000010000011101111011111001000101000010000101111001100011000011101012112222121111112122211222211221111112121212121112122212122112222121212211111111111111111111111", "positions_angstrom": [[1.205, 9.68, 13.406], [1.394, 6.51, 7.506], [8.62, 4.161, 5.248], [0.33, 6.551, 11.13], [8.257, 10.079, 8.788], [5.277, 7.773, 5.72], [3.845, 8.242, 6.288], [9.301, 0.424, 6.686], [5.342, 8.33, 10.151], [4.896, 7.31, 8.998], [1.675, 0.043, 8.874], [8.517, 4.153, 8.376], [9.757, 8.275, 7.42], [2.667, 0.768, 7.837], [8.378, 10.098, 10.49], [7.095, 2.412, 11.075], [6.001, 2.938, 12.196], [6.628, 7.547, 6.574], [4.061, 6.104, 9.649], [3.464, 0.916, 11.062], [4.131, 1.939, 10.018], [7.278, 9.175, 13.145], [4.367, 3.67, 6.291], [4.785, 8.619, 11.634], [9.916, 10.102, 11.14], [9.699, 5.547, 11.725], [8.345, 4.862, 11.218], [0.242, 7.793, 12.123], [2.022, 5.938, 6.123], [6.277, 7.185, 8.141], [7.688, 8.988, 11.493], [3.202, 4.806, 6.156], [3.911, 0.792, 6.826], [8.727, 9.536, 7.337], [6.481, 2.787, 9.609], [3.847, 7.892, 7.892], [10.385, 9.303, 12.528], [3.892, 2.138, 5.868], [4.679, 3.568, 7.88], [0.535, 7.675, 8.226], [0.061, 2.708, 6.417], [8.429, 3.26, 11.443], [7.195, 4.681, 5.918], [7.486, 8.92, 6.506], [1.434, 8.998, 8.47], [0.747, 5.16, 5.406], [9.064, 9.353, 13.566], [3.81, 9.864, 6.045], [0.017, 7.064, 9.632], [7.524, 0.893, 10.943], [5.781, 8.46, 12.888], [10.447, 3.959, 15.457], [7.202, 4.192, 7.456], [10.064, 4.243, 6.068], [6.919, 5.369, 11.819], [3.378, 6.053, 11.128], [5.148, 2.332, 8.809], [7.341, 6.294, 5.857], [0.371, 0.977, 8.672], [5.629, 4.543, 12.424], [2.215, 0.148, 10.368], [2.702, 7.331, 5.534], [9.688, 4.899, 7.519], [8.979, 2.593, 8.493], [5.714, 4.137, 5.44], [1.781, 5.813, 11.144], [4.175, 4.805, 11.759], [8.278, 5.085, 9.635], [9.943, 1.676, 7.541], [4.394, 10.183, 11.587], [5.21, 1.019, 7.822], [3.017, 1.617, 12.422], [10.074, 1.125, 23.51], [5.219, 1.614, 18.614], [9.998, 9.957, 19.711], [1.325, 3.519, 21.494], [3.077, 4.936, 21.975], [1.324, 2.273, 23.082], [8.33, 7.518, 23.085], [8.355, 10.265, 15.476], [6.577, 4.937, 21.974], [8.488, 3.285, 19.474], [8.012, 1.637, 18.527], [8.261, 8.514, 19.343], [10.294, 9.868, 16.059], [9.909, 0.709, 18.134], [10.075, 7.435, 19.809], [8.336, 8.767, 21.502], [7.083, 0.318, 13.633], [1.326, 6.046, 21.694], [10.077, 10.182, 21.988], [1.328, 8.768, 21.502], [10.084, 6.077, 18.381], [0.869, 7.566, 17.673], [10.08, 8.814, 23.464], [3.076, 8.816, 23.458], [8.326, 2.271, 23.08], [3.074, 3.568, 23.45], [0.833, 6.951, 15.223], [4.629, 3.47, 19.345], [10.075, 3.567, 23.455], [4.825, 0.798, 21.691], [3.146, 1.634, 16.52], [6.307, 10.63, 16.238], [6.387, 7.312, 19.308], [8.78, 4.408, 17.822], [5.165, 8.764, 15.915], [3.425, 0.533, 18.225], [4.828, 6.05, 21.687], [4.927, 4.54, 17.69], [6.574, 3.567, 23.446], [0.726, 2.184, 17.457], [3.074, 10.184, 21.984], [6.666, 5.809, 17.814], [3.081, 6.373, 23.503], [6.636, 4.402, 19.668], [8.328, 0.794, 21.696], [3.072, 8.549, 15.912], [5.572, 6.922, 16.548], [10.209, 2.163, 19.625], [3.076, 1.128, 23.506], [8.293, 9.778, 17.641], [1.324, 0.796, 21.697], [4.823, 3.524, 21.491], [6.575, 10.185, 21.983], [6.726, 9.911, 19.821], [6.578, 6.374, 23.502], [3.024, 4.602, 19.886], [8.332, 3.518, 21.494], [8.328, 6.047, 21.691], [1.334, 3.473, 19.294], [5.02, 4.329, 15.589], [4.824, 2.274, 23.076], [4.829, 7.52, 23.081], [10.076, 6.372, 23.507], [10.077, 4.934, 21.979], [10.112, 4.712, 19.906], [1.328, 7.519, 23.086], [1.159, 4.896, 17.73], [6.579, 8.816, 23.455], [2.989, 10.076, 19.936], [4.827, 8.772, 21.499], [6.573, 1.127, 23.504], [1.508, 8.587, 19.42], [5.42, 5.143, 13.889], [3.15, 7.549, 19.412], [5.236, 2.584, 14.991], [6.586, 0.408, 18.189], [1.341, 1.489, 14.522], [7.107, 8.661, 14.834], [8.384, 6.994, 17.845], [2.731, 4.279, 15.489], [3.614, 7.5, 11.863], [4.816, 8.287, 19.557], [1.234, 8.577, 16.093], [4.838, 9.431, 17.914], [1.612, 9.971, 17.821], [1.195, 5.299, 15.839], [5.602, 0.936, 14.544], [4.177, 10.285, 14.491], [8.696, 3.548, 16.084], [2.585, 0.365, 13.655], [7.062, 4.509, 16.081], [2.893, 2.229, 19.198], [1.702, 2.58, 15.867], [8.739, 1.693, 15.954]]}, "run_times": ["melt and quench of 2 cells with the learned potential PET-MAD, 64 runs (166 atoms): 2,062 to 4,913 s each on 4 vCPUs (AMD EPYC, Intel Xeon).", "r²SCAN relaxation, 128 runs (166 atoms): 105 to 1,262 s each on 16 vCPUs (AMD EPYC, Intel Xeon).", "HSE06 single point, 4 runs (166 atoms): 441 to 734 s each on 16 vCPUs (AMD EPYC)."]}